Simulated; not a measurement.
{"material": "amorphous Hf₃₇Al₃₃La₃₀ oxide", "nominal_atomic_percent": {"Al": 12.29, "Hf": 13.78, "La": 11.17, "O": 62.76}, "how_its_cells_were_made": "The learned potential PET-MAD-S 1.6 cooled 6 melts of about 102 atoms (starting temperature 4300 to 4500 K) at 94 to 99 K/ps, with its pressure corrected to DFT's, to 45% of their starting temperature, and then to 300 K in a few ps. VASP, in r²SCAN+rVV10 without spin, then relaxed each glass's atoms and volume at 0 K. Springs kept the hot anions from pairing. So fast a quench leaves more disorder than a real glass has, and the composition may really crystallise or unmix.", "cells": 6, "density": {"method": "The volume that VASP's r²SCAN+rVV10 gave after the learned potential's quench.", "known_error": "It was 4% from the measured density (root mean square) in 45 oxide glasses and dense films.", "g_per_cm3": 6.61}, "thermal_conductivity": {"method": "Calculated by the harmonic theory of Allen and Feldman, in r²SCAN+rVV10 without spin, by our plane-wave PAW DFT code. That relaxed each cell's atoms again at its volume, to 0.003 eV/Å, and found its force constants by perturbation theory, at 500 eV and Γ. They were interpolated to 4×4×4 wavevectors, with the long-ranged forces of the Born charges. A mode's diffusivity sums its couplings to the others by the heat flux, and we gave that sum's delta function a Gaussian's standard deviation of 1.1 meV, which is four spacings of the lower half of the modes. The modes have Bose–Einstein statistics, and the structure is frozen at every temperature. Anharmonicity, the long free paths of sound waves, any electrons' heat and a film's interfaces are left out.", "known_error": "It usually reads low, and it failed its check on films. For about 55 bulk oxide glasses at room temperature, it gave a median 0.8 of the measured value, and 0.65 to 1.1 for eight in ten. About a quarter of those were measured as diffusivities, which we multiplied by our own heat capacities. For 19 oxide and nitride films the median was 0.8 too, but that range was 0.5 to 1.6, and it predicted the changes between one laboratory's films no better than assuming none. In–Zn and In–Ga–Zn oxides read 0.45 to 0.75, and no oxide of Hf or Zr could be checked. Other temperatures are nearly unchecked, and the cold values can be much lower still, as Si₃N₄'s was at 100 K.", "numerical_tests": "In tests on three to fourteen oxide cells each, other k-points, a higher cutoff or HSE06 moved the value at 300 K by under 2%. Twice the atoms moved Al₂O₃'s by 2%, and SiO₂'s by −1 ± 8%. VASP's force constants, with our own sum, agreed within 3% in two cells.", "at_300_k_w_per_m_k": 0.765, "its_standard_error_over_the_cells": 0.01, "by_cell_at_300_k_w_per_m_k": {"1": 0.764, "2": 0.727, "3": 0.741, "4": 0.789, "5": 0.791, "6": 0.775}, "thermal_diffusivity_at_300_k_mm2_per_s": 0.331, "by_temperature_w_per_m_k": {"100 K": 0.376, "150 K": 0.521, "200 K": 0.629, "250 K": 0.708, "300 K": 0.765, "400 K": 0.836, "500 K": 0.876, "600 K": 0.9}}, "minimum_thermal_conductivity": {"method": "Cahill and Pohl's formula, for comparison, with the speeds of sound from Voigt's averages of VASP's r²SCAN+rVV10 elastic constants. For those a learned potential proposed how the ions follow a strain.", "known_error": "For about 75 oxides and nitrides, the value at 300 K was a median 1.0 times the measured one, and 0.7 to 1.6 for eight in ten. Such cells' Young's moduli average about a fifth under the measured ones, so the speeds are probably a tenth low.", "longitudinal_and_transverse_speeds_km_per_s": [4.87, 2.6], "at_300_k_w_per_m_k": 0.9, "at_high_temperature_w_per_m_k": 0.99}, "thermodynamics": {"method": "Our harmonic sums over the same r²SCAN+rVV10 modes of our DFT code, at constant volume.", "known_error": "They weren't checked against measurements. They leave out anharmonicity, expansion, the glass transition and the configurational entropy.", "heat_capacity_j_per_g_k": {"100 K": 0.149, "150 K": 0.22, "200 K": 0.276, "250 K": 0.318, "300 K": 0.35, "400 K": 0.39, "500 K": 0.414, "600 K": 0.428}, "vibrational_entropy_at_300_k_j_per_k_and_mole_of_atoms": 20.2, "zero_point_energy_mev_per_atom": 69.1}, "vibrations": {"method": "Our sums over the same harmonic r²SCAN+rVV10 modes and Allen–Feldman diffusivities of our DFT code, with the cells pooled. A participation ratio is 1 where all atoms share a mode's energy equally.", "known_error": "They weren't checked against measurements. In four cells of various glasses, VASP's wavenumbers agreed within about 5 cm⁻¹ (root mean square). So small a cell describes the lowest band poorly, and overstates a localised mode's participation ratio.", "columns": ["per cent of the modes", "their mean diffusivity in mm²/s", "per cent of the conductivity at 300 K", "their mean participation ratio at Γ", "per cent of the infrared intensity at Γ, by the Born charges of every cell"], "by_wavenumber_per_cm": {"0 to 50": [2.1, 0.721, 6.2, 0.16, 0.2], "50 to 100": [8.6, 0.46, 15.7, 0.21, 1.3], "100 to 150": [9.5, 0.371, 13.8, 0.26, 2.5], "150 to 200": [8.5, 0.31, 10.0, 0.34, 4.9], "200 to 250": [7.9, 0.28, 8.1, 0.4, 8.3], "250 to 300": [7.4, 0.296, 7.7, 0.38, 8.5], "300 to 350": [7.5, 0.317, 7.8, 0.38, 10.4], "350 to 400": [6.7, 0.304, 6.4, 0.36, 8.8], "400 to 450": [6.6, 0.305, 5.8, 0.35, 8.6], "450 to 500": [6.3, 0.299, 5.0, 0.31, 9.6], "500 to 550": [5.7, 0.303, 4.2, 0.31, 7.3], "550 to 600": [4.5, 0.292, 2.9, 0.29, 7.3], "600 to 650": [3.9, 0.273, 2.1, 0.25, 5.1], "650 to 700": [3.8, 0.227, 1.6, 0.23, 4.1], "700 to 750": [3.7, 0.21, 1.2, 0.2, 3.8], "750 to 800": [3.1, 0.173, 0.8, 0.15, 3.6], "800 to 850": [2.4, 0.166, 0.5, 0.11, 3.0], "850 to 900": [1.1, 0.124, 0.2, 0.07, 1.6], "900 to 950": [0.5, 0.048, 0.0, 0.04, 1.0], "950 to 1000": [0.1, 0.054, 0.0, 0.02, 0.2]}}, "dielectric_response": {"method": "Perturbation theory in r²SCAN+rVV10 by our DFT code, on a shifted 2×2×2 mesh, with the ions' part from the harmonic modes at Γ. One soft mode can dominate that part in a cell, so these are medians over every cell.", "known_error": "These weren't themselves checked against measurements. In 356 oxide cells both constants were a median 2% above those of a method in VASP, whose static constant erred by about 25% against measured oxides. That one was 1.6 to 1.8 times too high for five of nine films with much La or Zr, and only 0.4 to 0.6 of the four highest measured constants, those of Nb₂O₅, SrTa₂O₆, LaLuO₃ and a bismuth borate.", "electronic_dielectric_constant": 3.8, "static_dielectric_constant": 18.3, "mean_born_charges_e": {"Al": 2.82, "Hf": 4.72, "La": 4.13, "O": -2.32}}, "run_times": ["r²SCAN+rVV10 relaxation, perturbation theory with a field and Allen–Feldman sums in our DFT code, 6 runs (102 atoms): 523 to 847 s each on 16 vCPUs (AMD EPYC)."]}